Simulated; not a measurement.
{"formula": "AcMnO4", "space_group": "I4_1/amd", "property": "magnetic ordering temperature, exchange couplings and magnons", "method": {"name": "r²SCAN+U (U = 1.7 eV on Mn) fit to collinear orders' energies, with a classical Monte Carlo", "program": "The DFT code and UppASD 6.0.2", "known_error": "On oxides and fluorides with a U it was mostly too low, and came within a quarter of the measured ordering temperature for 7 of 9 in our first test but only 1 of 11 in a second, where it gave 0.1 to 2 times the measured one, and it was far too high for a ferromagnetic iodide."}, "notes": ["These values belong to the calculated collinear order, which may well not be the real one, and another order would have others.", "The couplings are from the energies of collinear orders, with the relaxed crystal held. 12 runs were made, in cells of up to 24 atoms. The k-meshes have 30 to 45 points.", "The model leaves out anisotropy, which can hold a collinear order against a small gain.", "The Curie–Weiss temperature is much rougher than an ordering temperature, and can have the wrong sign where couplings compete.", "A coupling's neighbours are the number of such pairs that an atom of its first site has, on average.", "With the same couplings, quantum spins S would have mean-field and Curie–Weiss temperatures (S + 1)/S times as large as these classical ones.", "With a U the couplings and magnons may still be too strong. Classical spins order too low, which can hide that in the temperature.", "The values leave out spin–orbit coupling.", "The remaining notes are on the crystal's structure and ground state.", "In our tests on oxides, the gap in r²SCAN with a U missed measured ones by 0.5 eV on average, and was about as often too wide as too narrow.", "r²SCAN+U can choose the wrong magnetic order, or give one to a crystal that really has none."], "caution": "Some of these results are doubtful; see the notes after them.", "values": {"neel_temperature_K": null, "mean_field_temperature_K": null, "curie_weiss_temperature_K": -18, "model_keeps_the_order": false, "magnon_bandwidth_meV": null, "mean_spins_with_what_they_induce_μB": {"Mn": 2.0}, "chief_couplings": [{"pair": "Mn–Mn", "distance_Å": 4.15, "neighbours": 4, "spins": "opposed", "J_meV": -0.97}, {"pair": "Mn–Mn", "distance_Å": 6.27, "neighbours": 4, "spins": "opposed", "J_meV": 0.01}, {"pair": "Mn–Mn", "distance_Å": 6.32, "neighbours": 8, "spins": "parallel", "J_meV": -0.08}, {"pair": "Mn–Mn", "distance_Å": 6.66, "neighbours": 2, "spins": "parallel", "J_meV": -0.22}, {"pair": "Mn–Mn", "distance_Å": 7.6, "neighbours": 4, "spins": "parallel", "J_meV": 0.06}]}, "structure": {"origin_choice": 2, "cell": {"a": 7.6, "c": 6.658}, "sites": [["Mn", "4a", 0, 0.75, 0.125], ["Ac", "4b", 0, 0.25, 0.375], ["O", "16h", 0, 0.0775, 0.7141]], "relaxed_in": "r²SCAN+U (U = 1.7 eV on Mn)", "starting_structure": "a calculated one from the Alexandria database"}, "ground_state": {"method": "r²SCAN+U", "program": "dft", "energy_above_hull_meV_per_atom": 78, "magnetic_order": "antiferromagnetic"}, "notes_on_the_results": {"notes": ["They are fitted to E = −Σ J e·e over pairs of unit vectors, so a positive J favours parallel spins. There are 5 couplings, out to 7.6 Å, which take in those of longer bonds. The fit misses the energies by 0.01 meV per spin, where those energies span 3.8 meV per spin.", "All of one atom's couplings add up to: Mn +3.00 meV. In such a sum each counts as positive where it favours this order. In the model, parallel spins lie 3.8 meV per spin above this order, with the structure held.", "Cooled in UppASD, the model ends in a spiral or canted state, 0.29 meV per spin below this order. That gain is 16.2% of the cooled state's energy. In that state the Mn–Mn pairs at 4.15 Å that are opposed in this order have a mean cosine of −0.81, and the Mn–Mn pairs at 6.66 Å that are parallel in this order have a mean cosine of −0.81.", "In a classical Monte Carlo (UppASD) the cooled state orders at 7.8 K, against 14 K in mean field. Since that state isn't the collinear order that was calculated, neither of its temperatures is given as a value."]}, "run_times": {"this_property": ["r²SCAN+U single point, 7 runs (spin-polarised): from 48 s (12 atoms, 45 k-points) to 3.6 min (24 atoms, 36 k-points) on 4 vCPUs (Intel Xeon), summing to 16 min.", "r²SCAN+U single point, 5 runs (24 atoms, spin-polarised): from 32 s to 87 s (both of those: 30 k-points) on 16 vCPUs (Intel Xeon), summing to 3.8 min.", "UppASD, classical Heisenberg Monte Carlo temperature scan with the model's ground state (2 spins and 22 couplings per cell, supercells of some thousands of spins): 30 s on 16 vCPUs (Intel Xeon).", "Together these used 2.2 vCPU-hours."]}}